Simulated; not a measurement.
{"formula": "Sr4AlSb4", "space_group": "P4_2/nmc", "property": "relaxed structure and formation energy", "method": {"name": "r²SCAN+rVV10", "program": "dft"}, "notes": ["A learned potential took the relaxation's first steps, and DFT finished it. No distortion of lower symmetry was looked for, except any that an order of spins or orbitals brings, so the crystal may be unstable against one.", "The values with spin–orbit coupling rest on a further run, with no atom moved. All the others leave it out.", "The hull is built from a list of measured and predicted phases of these elements, in the same method. Most of those were relaxed by a learned potential and then loosely by DFT, which in a few left the potential's cell as it was.", "The states at the Fermi level are averaged over about 0.1 eV.", "The formation energy is relative to fcc Sr (ferromagnetic in r²SCAN+rVV10, unlike the real metal; the moments lower that metal by about 8 meV per Sr atom), fcc Al and rhombohedral Sb.", "Our list of phases has no other structure of this formula, so none was compared."], "values": {"formation_energy_eV_per_atom": -1.048, "energy_above_hull_meV_per_atom": 47, "cohesive_energy_eV_per_atom": 3.57, "band_gap_eV": 0.0, "states_at_fermi_level_per_eV_per_atom": 0.53, "unenhanced_sommerfeld_coefficient_mJ_per_K2_per_mol_of_atoms": 1.24, "density_g_per_cm3": 4.59, "volume_Å3_per_atom": 34.71, "magnetic_order": "none", "formation_energy_with_spin_orbit_eV_per_atom": -1.055, "band_gap_with_spin_orbit_eV": 0.0, "states_at_fermi_level_with_spin_orbit_per_eV_per_atom": 0.47, "dimensions_of_bonding": 3, "is_polar": false, "nearest_neighbours_Å": {"Al–Sb": 2.68, "Sr–Al": 3.28}, "neighbours": {"Sr": "1 Al at 3.28 Å and 6 Sb (3 at 3.36, 2 at 3.45 and 1 at 3.56 Å)", "Al": "4 Sb at 2.68 Å and 4 Sr at 3.28 Å", "Sb": "1 Al at 2.68 Å and 6 Sr (3 at 3.36, 2 at 3.45 and 1 at 3.56 Å)"}, "lowest_mixture_of_other_formulas": [{"formula": "Sr3AlSb3", "space_group": "Cmce", "share_of_atoms": 0.778, "formation_energy_eV_per_atom": -1.076, "structure_is_from": "the Materials Project"}, {"formula": "SrSb", "space_group": "P-62m", "share_of_atoms": 0.222, "formation_energy_eV_per_atom": -1.161, "structure_is_by_analogy": true}], "energy_above_that_mixture_meV_per_atom": 47}, "structure": {"origin_choice": 2, "cell": {"a": 9.521, "c": 6.893}, "sites": [["Sr", "8g", 0.25, 0.0157, 0.5538], ["Al", "2a", 0.75, 0.25, 0.75], ["Sb", "8g", 0.25, 0.5134, 0.039]], "relaxed_in": "r²SCAN+rVV10", "before_relaxation": {"source": "a calculated one from the Alexandria database", "space_group": "P4_2/nmc", "origin_choice": 2, "cell": {"a": 9.597, "c": 6.949}, "sites": [["Sr", "8g", 0.25, 0.0148, 0.5533], ["Al", "2a", 0.75, 0.25, 0.75], ["Sb", "8g", 0.25, 0.5128, 0.0386]]}}, "notes_on_the_results": {"notes": ["No lower state came from starting with parallel or opposed spins."], "on_the_method": {"known_error": "On compounds with a large volume per atom in our tests, it missed measured formation enthalpies by 0.06 eV per atom and volumes by 1.7% on average. Its competing phases and elements may have used any of our builds. Put on one zero, their energies agreed within 0.13 meV per atom in nine of ten, but about one magnetic run in fifty ended in another state."}}, "run_times": {"relaxation_and_ground_state": ["The learned potential PET-MAD, first guess at the structure, which DFT may not use (18 atoms): 11 s on 4 vCPUs (Intel Xeon).", "r²SCAN+rVV10 single point, 2 runs (18 atoms): 20 s (54 k-points, light settings) and 50 s (16 k-points, spin-polarised) on 4 vCPUs (Intel Xeon).", "r²SCAN+rVV10 single point, 8 runs (18 atoms): from 8 s to 31 s (both of those: 54 k-points, spin-polarised, light settings) on 16 vCPUs, summing to 2.0 min.", "r²SCAN+rVV10 relaxation (18 atoms, 72 k-points, 7 steps): 23 s on 16 vCPUs (AMD EPYC).", "r²SCAN+rVV10 single point with band energies (18 atoms, 72 k-points, bands at 66 k-points): 30 s on 16 vCPUs (Intel Xeon).", "r²SCAN+rVV10 single point with density of states (18 atoms, 45 k-points, 360-point k-mesh for the density of states): 22 s on 16 vCPUs (Intel Xeon).", "r²SCAN+rVV10+SOC single point with density of states (18 atoms, 45 k-points, 360-point k-mesh for the density of states): 89 s on 16 vCPUs (Intel Xeon).", "Together these used 81 vCPU-minutes."]}}